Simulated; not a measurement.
{"reaction": "BMe(NH2)2 → B(NH2)2 + Me", "what": "Loss of Me from diamino(methyl)borane as a radical, in the gas", "ligands": {"Me": "methyl", "NH2": "amido"}, "about": "Each species is calculated as one uncharged molecule in vacuum, in its lowest form found, whatever its form in a real solid, liquid or vapour. Molecules are chosen to fill series, and some have never been made.", "series": ["Loss of Me from MMe(NH2)2 as a radical, in the gas", "Loss of X from B(NH2)2X as a radical, in the gas", "Loss of Me from BMeZ2 as a radical, in the gas", "Loss of Me from BMeₙ(NH2)₃₋ₙ as a radical, in the gas"], "method": {"program": "The DFT code, in Gaussian basis sets, with all electrons and scalar relativity (X2C).", "structures": "Shapes, conformers and spins were searched with the learned potential OrbMol-v2. The lowest few of each spin were then relaxed in PBE0-D3(BJ), which also gave the harmonic vibrations. That used x2c-TZVPPall on C and H, and the energies' basis on other atoms.", "energies": "Single points on those structures, each with a search for lower electronic states, in x2c-TZVPPall (quadruple zeta from K on) with added diffuse functions, and with no counterpoise correction. Open shells are unrestricted, and so is a singlet where that lowers it. Each species has the spin that is lowest in ωB97M-V, which is the main method. ωB97M(2) is a double hybrid.", "CCSD(T)": "On restricted Hartree–Fock orbitals, in x2c-TZVPPall, plus MP2's change on going to x2c-QZVPPall with added diffuse functions. Hf to Hg instead have cc-pwCVTZ-PP and cc-pwCVQZ-PP, with core potentials. The valence is correlated, with any shells just under it, and the rest is frozen. It isn't extrapolated to a complete basis.", "thermal_terms": "An ideal gas at 1 bar, of rigid rotors with PBE0-D3(BJ)'s unscaled harmonic vibrations. The entropy of modes under about 100 cm⁻¹ is damped by Grimme's formula. Only one conformer counts, so entropies and free energies of floppy molecules are rough. All the methods share these terms, and the spin–orbit shift.", "charges_and_bond_orders": "Intrinsic charges and spin populations come from the DFT code's own form of intrinsic atomic orbitals, and bond orders are Wiberg–Mayer indices in similar orbitals.", "spin_orbit_coupling": "Only degenerate radicals' first-order lowering is counted, from their PBE0 orbitals, or for a free atom from the DFT code's built-in PBE atom."}, "check_against_measurements": "This reaction counts as unchecked, as the check had too few cases like it. On 36 measured main-group bond enthalpies (nearly all to H, halogens or alkyls, and none of them to Ga or In), ωB97M-V is off by a mean of 10 kJ/mol (3.1%), and passes the marks that were set beforehand.", "check_of_the_search": "Of 139 random reactions that were searched again, with 2.5 times the effort and other random starts, 0 of 263 species and 2 of 32 saddles came out over 4 kJ/mol lower. The largest fall in a barrier was 41 kJ/mol (13%). The reaction enthalpies moved by a mean of 0.1 kJ/mol (0.04%). That leaves out 1 whose repeat hadn't ended.", "products_less_reactants": {"enthalpy_at_298_K_kJ_per_mol": {"ωB97M-V": 446.3, "PBE0-D3(BJ)": 425.4, "r²SCAN-D4": 403.6, "ωB97M(2)": 443.5, "CCSD(T)": 435.6}, "agreement": "The 5 values agree on its sign. They span 43 kJ/mol, or 10% of ωB97M-V's.", "its_parts_kJ_per_mol": {"ωB97M-V electronic energy": 465.9, "spin–orbit shift": 0.0, "PBE0-D3(BJ) zero-point energy": -26.0, "heating to 298 K": 6.3}, "PBE0-D3(BJ)_entropy_at_298_K_J_per_mol_K": 160, "ωB97M-V_Gibbs_energy_at_1_bar_kJ_per_mol": {"298 K": 399, "500 K": 365, "700 K": 331}, "D3(BJ)_dispersion's_part_of_PBE0's_value_kJ_per_mol": 5.3}, "the_broken_bond_in_PBE0-D3(BJ)": {"ligand": "Me", "distances_Å": {"B–C": 1.581}, "bond_order": 0.98, "relaxed_force_constant_N_per_m": 367, "ligand's_intrinsic_charge_e": -0.16, "ligand's_Bader_charge_e": -0.66, "electronic_energy_to_part_the_unrelaxed_fragments_kJ_per_mol": 490, "their_relaxation_afterwards_kJ_per_mol": {"the rest": -5, "the ligand": -40}}, "ceilings_on_the_rate": {"method": "A rough ceiling, as no path was searched: the equilibrium constant, times the rate at which the two products would rejoin if every collision of hard spheres 5 Å across did so, and at most kT/h. A barrier to rejoining, a change of spin or the need to line up makes the real rate lower, perhaps by powers of ten. It's the forward rate alone, in the high-pressure limit, so a small molecule at a reactor's pressure can be far slower, and a surface far faster. The rates aren't checked against measurements, and an error of 10 kJ/mol changes one 8-fold at 300 °C. The methods share their entropies, whose error can be tenfold too, and isn't in the spread.", "200 °C": {"log10_of_the_rate_per_s": {"ωB97M-V": -30.7, "PBE0-D3(BJ)": -28.4, "r²SCAN-D4": -26.0, "ωB97M(2)": -30.4, "CCSD(T)": -29.6}, "spread_across_methods_in_powers_of_ten": 4.7, "in_ωB97M-V": {"set_by": "the products' parting", "ΔH_kJ_per_mol": 447, "log10_of_the_prefactor_of_exp(−ΔH/RT)_per_s": 18.7}}, "300 °C": {"log10_of_the_rate_per_s": {"ωB97M-V": -22.1, "PBE0-D3(BJ)": -20.2, "r²SCAN-D4": -18.2, "ωB97M(2)": -21.9, "CCSD(T)": -21.1}, "spread_across_methods_in_powers_of_ten": 3.9, "in_ωB97M-V": {"set_by": "the products' parting", "ΔH_kJ_per_mol": 447, "log10_of_the_prefactor_of_exp(−ΔH/RT)_per_s": 18.6}}, "400 °C": {"log10_of_the_rate_per_s": {"ωB97M-V": -16.1, "PBE0-D3(BJ)": -14.4, "r²SCAN-D4": -12.8, "ωB97M(2)": -15.8, "CCSD(T)": -15.2}, "spread_across_methods_in_powers_of_ten": 3.3, "in_ωB97M-V": {"set_by": "the products' parting", "ΔH_kJ_per_mol": 447, "log10_of_the_prefactor_of_exp(−ΔH/RT)_per_s": 18.6}}}, "species": [{"species": "BMe(NH2)2", "name": "diamino(methyl)borane", "formula": "CH7BN2", "spin": "singlet", "starts_relaxed": {"by the learned potential": 32, "by DFT, until clearly higher": 1}, "in_PBE0-D3(BJ)": {"bonds_to_the_centre": [{"ligand": "Me", "count": 1, "distances_Å": {"B–C": 1.581}, "bond_order": 0.98, "relaxed_force_constant_N_per_m": 367, "ligand's_intrinsic_charge_e": -0.16}, {"ligand": "NH2", "count": 2, "distances_Å": {"B–N": 1.416}, "bond_order": 1.23, "relaxed_force_constant_N_per_m": 585, "ligand's_intrinsic_charge_e": -0.12}], "angles_degrees": {"C–B–N": [120], "N–B–N": [120]}, "centre's_charge_e": {"intrinsic": 0.4, "Bader": 2.17}, "dipole_moment_D": 1.03, "highest_filled_level_eV": -6.82, "orbital_gap_eV": 6.55, "zero_point_energy_kJ_per_mol": 248.9, "entropy_at_298_K_J_per_mol_K": 304, "strongest_harmonic_infrared_bands_[cm⁻¹,km/mol]": [[371, 350], [1371, 150], [1394, 196], [1634, 294], [3649, 38]], "atoms_Å": "B 0.000 0.000 0.000; C 1.128 -0.795 0.771; H 0.720 -1.540 1.457; H 1.815 -1.309 0.095; H 1.730 -0.106 1.372; N -1.256 0.218 0.617; H -1.470 -0.135 1.530; H -2.007 0.741 0.205; N 0.258 0.513 -1.295; H -0.396 1.054 -1.830; H 1.134 0.372 -1.759"}}, {"species": "B(NH2)2", "name": "diamidoboron", "formula": "H4BN2", "spin": "doublet", "⟨S²⟩_in_ωB97M-V": 0.752, "starts_relaxed": {"by the learned potential": 32, "by DFT, until clearly higher": 3}, "in_PBE0-D3(BJ)": {"bonds_to_the_centre": [{"ligand": "NH2", "count": 2, "distances_Å": {"B–N": 1.398}, "bond_order": 1.3, "relaxed_force_constant_N_per_m": 626, "ligand's_intrinsic_charge_e": -0.12}], "angles_degrees": {"N–B–N": [127]}, "centre's_charge_e": {"intrinsic": 0.23, "Bader": 1.58}, "centre's_intrinsic_spin_population": 0.93, "dipole_moment_D": 1.66, "highest_filled_level_eV": -5.25, "orbital_gap_eV": 4.39, "zero_point_energy_kJ_per_mol": 144.7, "entropy_at_298_K_J_per_mol_K": 269, "strongest_harmonic_infrared_bands_[cm⁻¹,km/mol]": [[381, 346], [1156, 25], [1444, 167], [1618, 254], [3730, 114]], "atoms_Å": "B 0.000 0.000 0.000; N -0.219 -0.041 -1.380; H 0.529 0.024 -2.044; H -1.128 -0.137 -1.806; N -0.957 -0.080 1.015; H -1.948 -0.181 0.853; H -0.714 -0.043 1.987"}}, {"species": "Me", "name": "methyl radical", "formula": "CH3", "smiles": "[CH3]", "spin": "doublet", "⟨S²⟩_in_ωB97M-V": 0.753}], "run_times": ["search over shapes, conformers and spins, with the learned potential OrbMol-v2, 3 runs (4 to 11 atoms): 14 to 33 s each on 4 vCPUs (AMD EPYC).", "PBE0-D3(BJ) relaxations and vibrations, in the DFT code, 3 runs (4 to 11 atoms): 14 to 82 s each on 4 vCPUs (AMD EPYC, Intel Xeon).", "single points in four functionals, with PBE0's charges and bond orders, in the DFT code, 3 runs (4 to 11 atoms): 15 to 48 s each on 4 vCPUs (AMD EPYC).", "CCSD(T) in a triple-zeta basis, and MP2 in a quadruple-zeta one, in the DFT code (11 atoms): 24 s on 8 vCPUs (AMD EPYC).", "CCSD(T) in a triple-zeta basis, and MP2 in a quadruple-zeta one, in the DFT code, 2 runs (4 to 7 atoms): 4 to 14 s each on 4 vCPUs (AMD EPYC).", "PBE0-D3(BJ) single points of the two unrelaxed fragments, in the DFT code (7 atoms): 6 s on 4 vCPUs (AMD EPYC)."]}